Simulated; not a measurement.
{"material": "amorphous Zr₇₃Cu₂₇", "family": "amorphous metals", "design": {"base": "Zr", "second": "Cu", "second_percent": 27, "third": null, "third_percent": 0, "fourth": null, "fourth_percent": 0}, "nominal_atomic_percent": {"Cu": 27.0, "Zr": 73.0}, "method": "One cell of this glass, which learned potentials quenched from the melt and DFT then relaxed. One cell's values scatter about the glass's. So fast a quench leaves more disorder than a real glass has, and the composition may really crystallise or unmix. VASP then calculated the cells in r²SCAN at one k-point, without spin. A cell counts as relaxed if no force is over 0.15 eV/Å. For the moduli, our DFT code relaxed the atoms of this cell further, to a tolerance of 0.01 eV/Å, in r²SCAN at one k-point, at VASP's volume and with spin treated as in VASP. Atoms moved by up to 0.27 Å, so the moduli are of a slightly different structure from the other values'. Our DFT code then relaxed the atoms again under each of six strains, at ±1%. A cell gives no moduli if an atom then moves by over 0.15 Å. One k-point is coarse for a metal, so a finer mesh could move the moduli either way. The moduli are Voigt's averages, an upper bound. Neighbours are counted within the mean of their solid-angle shells, and their means are over the atoms. The mean bond length averages each kind of bond's median. The formation energy is from the elements' crystals and molecules, whose runs had their own cutoff and k-meshes, with no correction.", "check_against_measurements": {"summary": "Against measurements on amorphous metals, this method's mean error, and its root-mean-square error in a change, were: density 3% high and 9% (31 cases); Young's modulus 9% low and 17% (58 cases, and 2 with no value). Over amorphous materials of all sorts, they were 1% high and 2% for 50 bond lengths, and 1% high and 13% for 53 coordination numbers. No formation energy or thermal conductivity was compared. Magnetisations were compared almost only for alloys rich in Fe, Co and Ni. The spins start parallel, so a dilute alloy can keep a moment here and really be no ferromagnet, as Co₄₅Y₅₅ did, with 0.12 T. Moduli for which DFT relaxed the atoms under strain, as here, weren't compared with measurements. In those that were, a learned potential proposed how the atoms shift, which relaxes them less fully, and so gives stiffer values. So this record's method is probably further below measured moduli, on average, than that comparison shows.", "properties": {"density": {"bar": "missed, with an error in a change of 9%, against a bar of 5.5% and 80% for predicting no change", "least_change_taken_as_resolved": "10%"}, "Young's modulus": {"bar": "unchecked", "least_change_taken_as_resolved": "22%"}}}, "atoms_in_the_cell": {"Cu": 28, "Zr": 75}, "density_g_per_cm3": 6.936, "youngs_modulus_gpa": 58.388, "mean_coordination": 12.272, "mean_bond_length_angstrom": 3.052, "formation_energy_ev_per_atom": 0.005, "bulk_modulus_gpa": 100.817, "shear_modulus_gpa": 20.801, "failures": [], "structure_from_the_learned_potential": {"cubic_cell_side_angstrom": 12.736, "positions_angstrom": {"Cu": [[10.008, 11.978, 1.046], [8.426, 0.405, 5.099], [4.06, 9.356, 3.39], [12.422, 12.245, 1.656], [4.724, 6.98, 8.434], [10.949, 3.749, 2.54], [11.996, 11.226, 3.906], [2.066, 4.026, 6.275], [6.29, 5.884, 6.723], [9.383, 11.218, 3.581], [4.547, 8.859, 12.326], [0.564, 1.317, 6.359], [11.618, 4.776, 0.294], [8.971, 4.615, 1.352], [11.129, 6.622, 7.319], [11.89, 8.838, 10.262], [8.086, 10.222, 1.215], [6.303, 1.401, 4.244], [4.39, 1.438, 9.443], [8.345, 10.324, 9.728], [2.755, 3.424, 10.397], [6.352, 10.948, 12.126], [4.804, 9.002, 9.909], [10.596, 11.6, 9.757], [1.97, 2.433, 8.295], [0.317, 7.936, 2.963], [3.094, 2.773, 0.358], [5.677, 10.724, 6.878]], "Zr": [[6.831, 5.736, 0.102], [5.098, 0.788, 12.098], [10.227, 2.03, 6.512], [8.622, 12.533, 8.095], [12.676, 3.18, 4.464], [8.381, 12.595, 11.371], [2.91, 12.536, 7.969], [12.303, 0.684, 8.657], [10.172, 2.123, 0.515], [8.35, 2.835, 3.406], [3.763, 11.434, 5.109], [10.834, 11.932, 6.183], [5.696, 3.1, 1.666], [8.207, 10.213, 6.083], [7.6, 2.582, 12.393], [11.049, 9.581, 2.011], [9.497, 4.72, 11.34], [7.532, 0.181, 1.727], [2.422, 8.137, 1.044], [11.297, 8.781, 5.135], [5.816, 8.308, 5.244], [4.302, 6.502, 10.958], [9.972, 9.925, 11.854], [9.338, 7.344, 9.979], [3.537, 6.197, 6.329], [3.246, 1.787, 5.713], [6.559, 11.287, 3.911], [10.009, 2.01, 9.95], [7.466, 3.438, 6.433], [2.242, 0.123, 0.685], [0.915, 11.008, 6.267], [0.353, 6.046, 5.324], [1.662, 5.25, 12.058], [0.736, 5.469, 2.237], [8.44, 8.581, 3.484], [0.374, 2.426, 1.296], [7.265, 5.843, 3.45], [7.034, 8.507, 11.383], [9.463, 4.688, 8.254], [10.191, 4.684, 5.301], [12.03, 6.076, 9.995], [4.083, 5.568, 1.149], [1.592, 10.544, 2.74], [3.561, 6.63, 3.547], [3.396, 10.938, 11.13], [7.079, 2.14, 9.341], [11.888, 0.167, 11.817], [0.546, 10.275, 12.433], [1.858, 8.106, 10.616], [8.701, 7.161, 6.22], [5.205, 3.927, 4.628], [5.966, 8.271, 1.77], [5.083, 3.741, 11.371], [2.657, 3.506, 3.202], [12.158, 7.471, 0.049], [4.595, 3.713, 8.06], [10.768, 0.866, 3.335], [3.332, 9.435, 7.756], [5.869, 11.697, 9.392], [4.217, 0.847, 2.849], [10.37, 9.479, 8.065], [9.159, 7.399, 0.547], [0.513, 8.133, 7.674], [0.753, 10.819, 9.382], [1.239, 0.514, 3.835], [6.889, 5.452, 9.542], [1.913, 8.585, 5.034], [6.933, 8.506, 8.259], [5.889, 0.697, 6.743], [12.578, 3.127, 10.847], [1.979, 0.925, 10.688], [10.579, 6.41, 2.894], [4.62, 11.029, 1.395], [1.982, 5.502, 8.839], [12.408, 3.861, 7.616]]}}, "structure_relaxed_by_dft": {"cubic_cell_side_angstrom": 12.732, "positions_angstrom": {"Cu": [[10.062, 11.962, 1.011], [8.435, 0.358, 5.048], [4.011, 9.336, 3.495], [12.437, 12.258, 1.71], [4.433, 6.969, 8.356], [10.903, 3.755, 2.496], [11.926, 11.241, 3.949], [1.805, 3.88, 6.455], [6.138, 5.87, 6.668], [9.364, 11.199, 3.516], [4.515, 8.799, 12.378], [0.649, 1.37, 6.467], [11.485, 4.841, 0.288], [8.93, 4.6, 1.223], [11.059, 6.673, 7.29], [12.0, 8.788, 10.27], [8.22, 10.203, 1.174], [6.373, 1.45, 4.219], [4.478, 1.359, 9.519], [8.499, 10.227, 9.517], [2.764, 3.403, 10.53], [6.3, 11.145, 12.579], [4.738, 8.952, 9.93], [10.685, 11.619, 9.631], [1.937, 2.445, 8.457], [0.307, 7.909, 3.022], [3.09, 2.857, 0.43], [5.756, 10.715, 6.798]], "Zr": [[6.86, 5.888, 12.648], [5.068, 0.772, 12.151], [10.173, 2.089, 6.507], [8.631, 12.473, 8.021], [12.572, 3.175, 4.547], [8.473, 12.45, 11.283], [2.969, 12.562, 7.974], [12.407, 0.722, 8.793], [10.118, 2.088, 0.455], [8.38, 2.854, 3.292], [3.753, 11.52, 5.082], [10.934, 12.002, 6.261], [5.777, 3.129, 1.545], [8.323, 10.144, 6.035], [7.609, 2.432, 12.213], [11.091, 9.552, 1.963], [9.402, 4.668, 11.185], [7.595, 0.17, 1.722], [2.363, 8.121, 1.093], [11.304, 8.779, 5.114], [5.829, 8.238, 5.214], [4.319, 6.509, 10.986], [10.144, 9.928, 11.758], [9.209, 7.383, 10.019], [3.435, 5.922, 6.199], [3.361, 1.904, 5.766], [6.503, 11.255, 3.864], [10.058, 2.054, 9.851], [7.376, 3.442, 6.344], [2.223, 0.21, 0.764], [1.0, 10.947, 6.269], [0.238, 5.966, 5.414], [1.685, 5.284, 12.147], [0.691, 5.45, 2.318], [8.483, 8.554, 3.43], [0.32, 2.451, 1.411], [7.252, 5.859, 3.258], [7.053, 8.973, 11.412], [9.318, 4.803, 8.132], [10.074, 4.69, 5.216], [11.973, 6.114, 9.981], [4.186, 5.579, 1.218], [1.468, 10.515, 2.832], [3.56, 6.652, 3.518], [3.475, 10.949, 11.187], [7.151, 2.091, 9.23], [11.896, 0.162, 11.87], [0.647, 10.313, 12.434], [1.935, 8.095, 10.563], [8.607, 7.13, 6.169], [5.24, 4.026, 4.447], [5.981, 8.349, 1.771], [5.161, 3.78, 11.331], [2.632, 3.557, 3.322], [12.172, 7.47, 0.066], [4.605, 3.635, 8.097], [10.732, 0.862, 3.321], [3.435, 9.507, 7.691], [5.93, 11.65, 9.38], [4.237, 0.938, 2.897], [10.551, 9.426, 8.009], [9.175, 7.369, 0.453], [0.637, 8.018, 7.682], [0.85, 10.769, 9.367], [1.253, 0.537, 3.94], [6.757, 5.443, 9.351], [1.947, 8.44, 5.069], [6.821, 8.499, 8.266], [5.905, 0.65, 6.69], [12.588, 3.117, 11.016], [2.01, 0.875, 10.74], [10.557, 6.43, 2.857], [4.318, 10.985, 1.547], [1.999, 5.409, 8.889], [12.23, 3.826, 7.873]]}}, "run_times": ["tight r²SCAN relaxation in our DFT code, 6 runs (97 to 103 atoms): 41 to 167 s each on 16 vCPUs (AMD EPYC, Intel Xeon).", "r²SCAN relaxations in our DFT code at a strain of each sign, 29 runs (97 to 103 atoms): 75 to 273 s each on 16 vCPUs (AMD EPYC, Intel Xeon)."]}